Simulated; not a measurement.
{"formula": "SrCrF6", "space_group": "C2/m", "property": "infrared spectrum", "method": {"name": "r²SCAN+U (U = 1 eV on Cr), from the harmonic vibrations at Γ and the Born charges, with those charges from Berry phases, and with the electronic permittivity in HSE06", "program": "dft", "known_error": "In our tests of r²SCAN on 200 measured infrared and Raman lines of 41 crystals, half of the frequencies were within 1.6% and nine in ten within 7%, soft ones worst, but no intensity was compared with a measurement; none of those tests was on a magnet."}, "notes": ["In our tests HSE06's electronic permittivity was 5% below the measured one in MnO, and 7 to 25% below PBEsol+U's in four oxides.", "By symmetry, the optical modes are 5Ag + 4Bg, seen in Raman spectra alone; and 5Au + 7Bu, seen in infrared spectra alone.", "The lines are at their harmonic, transverse frequencies, and a negative one is imaginary. Stability away from Γ wasn't calculated. Intensities are areas, averaged over directions and for a mole of the formula as it's written. A relative one has the largest as 100, and is null where symmetry forbids the line. Brackets give the direction of the field that is absorbed. Only the main shares of the kinetic energy are given. A line with no motion named may still stretch bonds.", "The remaining notes are on the crystal's structure and ground state.", "In our tests on five chlorides and bromides, the gap in r²SCAN with a U was up to 1.5 eV too narrow. We have tested no fluoride, whose gap may be several eV too narrow.", "r²SCAN+U can choose the wrong magnetic order, or give one to a crystal that really has none.", "With a U, an order of the d orbitals can distort a crystal far more than it really does."], "caution": "Some of these results are doubtful; see the notes after them.", "structure": {"cell": {"a": 6.209, "b": 7.19, "c": 4.6, "beta": 103.1}, "sites": [["Sr", "2a", 0, 0, 0], ["Cr", "2d", 0, 0.5, 0.5], ["F", "4i", 0.219, 0, 0.5764], ["F", "8j", 0.1013, 0.3251, 0.7798]], "relaxed_in": "r²SCAN+U (U = 1 eV on Cr)", "starting_structure": "a measured one from the Crystallography Open Database"}, "values": {"infrared_active_lines": 12, "strongest_line_cm-1": null, "as_calculated_for_the_unstable_structure": {"strongest_line_cm-1": 601, "its_intensity_km_per_mol": 762, "total_intensity_km_per_mol": 2716, "highest_polar_longitudinal_frequency_cm-1": 723, "lines": [{"frequency_cm-1": -39, "symmetry": "Bg", "relative_intensity": null, "raman_active": true, "kinetic_energy": "F 100%", "motion": "turns CrF₆ groups"}, {"frequency_cm-1": 99, "symmetry": "Au (∥ b)", "relative_intensity": 19, "raman_active": false, "kinetic_energy": "Sr 65%, F 26%"}, {"frequency_cm-1": 108, "symmetry": "Bu (⊥ b)", "relative_intensity": 19, "raman_active": false, "kinetic_energy": "Sr 65%, F 26%"}, {"frequency_cm-1": 124, "symmetry": "Bu (⊥ b)", "relative_intensity": 28, "raman_active": false, "kinetic_energy": "Sr 64%, F 31%"}, {"frequency_cm-1": 130, "symmetry": "Bg", "relative_intensity": null, "raman_active": true, "kinetic_energy": "F 100%", "motion": "turns CrF₆ groups"}, {"frequency_cm-1": 145, "symmetry": "Ag", "relative_intensity": null, "raman_active": true, "kinetic_energy": "F 100%", "motion": "turns CrF₆ groups"}, {"frequency_cm-1": 217, "symmetry": "Bu (⊥ b)", "relative_intensity": 0, "raman_active": false, "kinetic_energy": "F 99%", "motion": "bends CrF₆ groups"}, {"frequency_cm-1": 243, "symmetry": "Au (∥ b)", "relative_intensity": 0, "raman_active": false, "kinetic_energy": "F 97%", "motion": "bends CrF₆ groups"}, {"frequency_cm-1": 254, "symmetry": "Au (∥ b)", "relative_intensity": 0, "raman_active": false, "kinetic_energy": "F 99%", "motion": "bends CrF₆ groups"}, {"frequency_cm-1": 287, "symmetry": "Bu (⊥ b)", "relative_intensity": 6, "raman_active": false, "kinetic_energy": "F 71%, Cr 29%", "motion": "bends CrF₆ groups"}, {"frequency_cm-1": 295, "symmetry": "Ag", "relative_intensity": null, "raman_active": true, "kinetic_energy": "F 100%", "motion": "bends CrF₆ groups"}, {"frequency_cm-1": 297, "symmetry": "Au (∥ b)", "relative_intensity": 5, "raman_active": false, "kinetic_energy": "F 75%, Cr 25%", "motion": "bends CrF₆ groups"}, {"frequency_cm-1": 301, "symmetry": "Bg", "relative_intensity": null, "raman_active": true, "kinetic_energy": "F 100%", "motion": "bends CrF₆ groups"}, {"frequency_cm-1": 326, "symmetry": "Ag", "relative_intensity": null, "raman_active": true, "kinetic_energy": "F 100%", "motion": "bends CrF₆ groups"}, {"frequency_cm-1": 350, "symmetry": "Bu (⊥ b)", "relative_intensity": 2, "raman_active": false, "kinetic_energy": "F 78%, Cr 22%", "motion": "bends CrF₆ groups"}, {"frequency_cm-1": 475, "symmetry": "Ag", "relative_intensity": null, "raman_active": true, "kinetic_energy": "F 100%", "motion": "stretches Cr–F antisymmetrically"}, {"frequency_cm-1": 498, "symmetry": "Bg", "relative_intensity": null, "raman_active": true, "kinetic_energy": "F 100%", "motion": "stretches Cr–F antisymmetrically"}, {"frequency_cm-1": 563, "symmetry": "Bu (⊥ b)", "relative_intensity": 84, "raman_active": false, "kinetic_energy": "F 51%, Cr 49%", "motion": "stretches Cr–F antisymmetrically"}, {"frequency_cm-1": 601, "symmetry": "Bu (⊥ b)", "relative_intensity": 100, "raman_active": false, "kinetic_energy": "F 53%, Cr 46%", "motion": "stretches Cr–F antisymmetrically"}, {"frequency_cm-1": 605, "symmetry": "Au (∥ b)", "relative_intensity": 92, "raman_active": false, "kinetic_energy": "F 57%, Cr 43%", "motion": "stretches Cr–F antisymmetrically"}, {"frequency_cm-1": 633, "symmetry": "Ag", "relative_intensity": null, "raman_active": true, "kinetic_energy": "F 100%", "motion": "stretches Cr–F symmetrically"}]}}, "ground_state": {"method": "r²SCAN+U", "program": "dft", "energy_above_hull_meV_per_atom": 0, "magnetic_order": "ferromagnetic", "kind_of_order_is_decided_in_this_method": false}, "notes_on_the_results": {"notes": ["The second strongest line, at 605 cm⁻¹, is 92% as strong as the strongest, so a small error could make them change places. No line or strength counts as a value, since the structure is unstable.", "The Born charges, as means over directions and each element's atoms, are 2.74 for Sr, 4.03 for Cr and −1.13 for F.", "An imaginary frequency means that in r²SCAN+U the crystal would distort along that vibration. Moving the atoms along the vibration at 39i cm⁻¹ would lower the space group to P-1.", "The remaining notes are on the crystal's structure and ground state.", "The crystal's relaxation began in space group R-3m with 8 atoms in the primitive cell, and didn't keep that symmetry.", "The magnetic order is undecided, since the lowest states are too close to rank with confidence.", "The gap depends on the order: in r²SCAN+U and on the same k-points, another state, with opposed spins and no net moment, has a gap that is 0.14 eV wider."]}, "run_times": {"this_property": ["r²SCAN+U finite-difference Γ-point phonons with their ground state (8 atoms, 250 k-points, spin-polarised): 5.7 min on 16 vCPUs (AMD EPYC).", "r²SCAN+U single point with Berry-phase polarisation, 15 runs (8 atoms, 8×8×8 k-mesh, spin-polarised): 28 to 83 s each on 16 vCPUs (AMD EPYC), summing to 15 min.", "HSE06 single point (8 atoms, 80 k-points, spin-polarised): 93 s on 16 vCPUs (AMD EPYC).", "HSE06 DFPT permittivity and Born charges with their ground state (8 atoms, 80 k-points, spin-polarised): 6.9 min on 16 vCPUs (AMD EPYC).", "Together these used 7.7 vCPU-hours."]}}